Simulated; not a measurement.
{"formula": "IrSb3", "space_group": "Im-3", "property": "the gap in a hybrid whose exact exchange follows the crystal's screening at every distance", "method": {"name": "a range-separated dielectric-dependent hybrid, starting from the crystal as relaxed in r²SCAN", "program": "dft", "run_in": "DD-RSH-CAM", "by_quantity": ["band gap: DD-RSH-CAM; without spin–orbit coupling, which may invert its bands"], "in_general": "DD-RSH-CAM (Chen et al., 2018, Phys. Rev. Materials 2, 073803) has full exact exchange at short range, and at long range a share 1/ε∞, by r²SCAN. Elements beyond Ni bring spin–orbit coupling, except beside some lanthanides. Zero-point motion is omitted. On 37 semiconductors without O or Cu, at measured cells, its mean error was 0.16 eV, and plain HSE06's 0.22. Many oxides' gaps are 0.5 to 1 eV too wide. The DFT code gives the permittivity, the screening and the levels. Our own scripts fit the range, and find the band edges, taking levels between the k-mesh's points from a like hybrid of shorter range.", "caveats": ["Where a band edge is made of d levels whose shell isn't full, DD-RSH-CAM's gap can be far too wide: by 1 to 3 eV in the monoxides from MnO to NiO (Liu et al., 2020, J. Phys.: Condens. Matter 32, 015502). In our tests it is 0.7 eV too wide in TiO₂, whose shell is empty, and in LiCoO₂, whose cobalt has no moment, it is 6.5 eV where HSE06 gives 4.2."]}, "notes": ["The DFT code calculated the crystal as relaxed in r²SCAN, with no atom moved, and made its orbitals self-consistent in the dielectric-dependent hybrid DD-RSH-CAM. Here its share of exact exchange falls from 100% at short range to 5.1% at long range, and the rest is PBE's. The share is half way down when two electrons are 0.38 Å apart.", "The share at long range is the inverse of the electronic permittivity, which by perturbation theory in r²SCAN is 19.5.", "Where a band edge is made of d levels whose shell isn't full, DD-RSH-CAM's gap can be far too wide: by 1 to 3 eV in the monoxides from MnO to NiO (Liu et al., 2020, J. Phys.: Condens. Matter 32, 015502). In our tests it is 0.7 eV too wide in TiO₂, whose shell is empty, and in LiCoO₂, whose cobalt has no moment, it is 6.5 eV where HSE06 gives 4.2."], "caution": "Some of these results are doubtful; see the notes after them.", "values": {"band_gap_by_DD-RSH-CAM_in_eV": null, "excess_of_the_least_direct_gap_over_the_band_gap_by_DD-RSH-CAM_in_eV": null, "electronic_permittivity_by_r²SCAN": 19.53, "inverse_range_of_the_screening_in_Å⁻¹": 1.27}, "structure": {"cell": {"a": 9.327}, "sites": [["Ir", "8c", 0.25, 0.25, 0.25], ["Sb", "24g", 0, 0.1534, 0.3397]], "relaxed_in": "r²SCAN", "starting_structure": "a measured one from the Crystallography Open Database"}, "notes_on_the_results": {"notes": ["The inverse range, μ = 1.27 Å⁻¹, is fitted to the screening, as calculated at 1720 wavevectors in the random-phase approximation on r²SCAN's bands.", "Band gap in DD-RSH-CAM, without spin–orbit coupling: 0.50 eV, direct, at Γ.", "The gap with the coupling isn't given. With the coupling, r²SCAN's gap is 0.37 eV, but it may be one between inverted bands, which this hybrid would misjudge. In an ordinary gap the coupling makes about the same change in r²SCAN and in the hybrid, and that couldn't be shown here."], "on_the_method": {"caveats": ["The gap with the coupling isn't given. With the coupling, r²SCAN's gap is 0.37 eV, but it may be one between inverted bands, which this hybrid would misjudge."]}}, "run_times": {"this_calculation": ["r²SCAN DFPT permittivity and Born charges with their ground state (16 atoms, 5×5×5 k-mesh, 9×9×9 k-mesh for the density and further k-points of its own for the field's response): 77 s on 16 vCPUs (AMD EPYC).", "RPA@r²SCAN dielectric matrix at one q-point with its ground state (16 atoms, 1 k-point, 1,692 empty bands, 150 eV screening cutoff): 28 s on 16 vCPUs (AMD EPYC).", "DD-RSH-CAM single point (16 atoms, 32 k-points): 48 s on 16 vCPUs (AMD EPYC).", "DD-RSH-CAM's screened stand-in single point with band energies (16 atoms, 32 k-points, bands at 1 k-point): 67 s on 16 vCPUs (AMD EPYC).", "Together these used 59 vCPU-minutes."]}}